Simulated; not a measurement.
{"material": "amorphous SiO₂/largely crystalline HfO₂ with an oxide layer of 75% Lu and 25% Zr", "family": "dipole layers between amorphous silica and largely crystalline hafnia", "design": {"dopant": "Lu", "codopant": "Zr", "share": 25}, "added_cations_1e14_per_cm2": {"Lu": 5.44, "Zr": 1.81}, "method": "Learned potentials made this structure. NEP89 quenched the two films, and PET-MAD relaxed them, and then, with every mass set to 25 u, melted the middle of the stack at 5000 K, held it at 3200 K for 4.5 ps, cooled it to 1400 K in 9 ps and then to 100 K, and relaxed it. r²SCAN at 500 eV (PAW, Γ point, dipole correction) then relaxed it for up to 12 steps, towards 0.12 eV/Å. Atoms tagged 0 stayed where the potentials put them, and those tagged 2 moved as one body. The undoped stacks' and crystalline oxides' values were calculated beforehand in the DFT code, with the same PAW files. A threshold shift is the vacuum step of a blank, which is the same stack with a layer of HfO₂, less this stack's.", "check_against_measurements": "This method missed its check: for six elements, differences between mean shifts were 0.32 V off, where 0.25 was allowed and predicting no change gives 0.44. That supports a large change's direction, and not its size. The other quantities are unchecked. No measured shift was compared for Lu. No measured shift was compared for Zr.", "limits": "There is no silicon channel, gate metal or fixed charge, and the layer was put at the interface by hand. The potentials have no explicit long-range electrostatics. PET-MAD's energies favour large dipoles more than r²SCAN's do, so it probably exaggerates differences between layers. The slab's free faces can set its gap. The melt's height is fixed by an assumed volume for each oxide, which the added thickness mostly repeats.", "note": "This is one small glass. Its step scatters from glass to glass by 0.6 to 1.2 V, depending on the layer, so only the mean of many is a prediction. A state's shares are as the DFT code divides it among the atoms, and another division would give other shares.", "zero_of_the_shifts": "The blank only adds HfO₂ to HfO₂, which should shift nothing, yet its vacuum step lies 0.26 ± 0.05 V from that of the stack with no layer, for an unknown cause. So the zero of these shifts is unsure by about that much, and those from the blank were mostly more negative than the measured ones. This layer's mean shift is negative from the blank and positive from the stack with no layer, so the calculation doesn't show which way it moves a threshold.", "threshold_shift_of_all_cells_V": {"mean": -0.255, "standard_error": 0.071, "cells": 127, "mean_from_the_stack_with_no_layer": 0.009}, "r2SCAN": {"vacuum_step_hafnia_less_silica_eV": -1.185, "slab_gap_eV": 4.166, "highest_filled_state_shares": {"O": 0.93, "Si": 0.03, "Hf": 0.0, "Lu": 0.04, "Zr": 0.0}, "lowest_empty_state_shares": {"O": 0.4, "Si": 0.0, "Hf": 0.6, "Lu": 0.0, "Zr": 0.0}, "threshold_shift_V": 0.731, "largest_force_left_eV_per_angstrom": 0.055, "dopants": {"Lu": {"effective_coordination_number": 5.1, "oxygen_bond_angstrom": 2.208, "share_of_its_oxygens_on_Si": 0.69, "share_of_its_oxygens_on_Hf": 0.52}, "Zr": {"effective_coordination_number": 5.11, "oxygen_bond_angstrom": 2.067, "share_of_its_oxygens_on_Si": 0.36, "share_of_its_oxygens_on_Hf": 0.73}}, "Si_O_Si_bridges": 36, "oxygens_on_one_Si": 24, "O_O_bonds": 0}, "structure_from_the_learned_potentials": {"cell_angstrom": [10.5, 10.5, 29.0], "elements": "O O Si Si Si O O O Si O O Si O O Si O Si O Si Si O O O O O Si O Si O O O O Si O Si Si O O Si O O O O Si O O O O O O Si O O Si O O O O O O Si O Si O Si Si O O O Si Si O O O O O O O Hf O O Hf O Hf O Hf Hf O Hf O Hf Hf O O Hf O O O Hf O O O O O O Hf O O Hf O O Hf O O Hf O Hf O Hf O Hf Hf Hf O Hf O Hf O O O Hf O O O O O O O O O Hf O O Hf Lu O Lu O O Zr O O Lu Zr Lu O O Lu O O O O O Lu O", "tags": "111000111001100110111010000111100000001000100111101011110011111010111000221111211121221112211211222122211221112111112111122122111212121122111112111111111111111111111", "positions_angstrom": [[1.865, 8.146, 11.763], [9.39, 0.429, 10.775], [0.795, 4.566, 13.294], [5.177, 0.056, 6.782], [10.236, 8.836, 7.168], [8.065, 0.122, 8.481], [1.575, 4.898, 11.935], [1.972, 0.087, 10.579], [8.57, 3.027, 13.16], [1.141, 4.42, 7.562], [4.697, 5.555, 5.601], [4.967, 1.703, 15.15], [9.865, 3.94, 12.633], [2.021, 5.082, 5.197], [1.091, 3.98, 5.995], [2.96, 10.067, 13.123], [0.277, 0.7, 16.685], [6.965, 6.523, 6.745], [8.965, 9.892, 9.587], [4.852, 5.084, 9.403], [1.145, 6.093, 9.512], [5.476, 10.496, 8.345], [8.069, 6.585, 9.193], [4.266, 1.364, 6.383], [8.49, 2.088, 6.752], [3.159, 6.142, 5.727], [2.283, 10.496, 5.411], [5.3, 0.802, 9.769], [2.486, 7.598, 15.027], [1.246, 2.557, 9.953], [4.55, 6.531, 10.037], [9.384, 10.019, 6.372], [2.674, 8.983, 5.925], [4.204, 9.258, 6.503], [2.622, 1.268, 6.395], [8.585, 3.684, 6.409], [8.774, 4.814, 7.589], [2.877, 6.382, 7.314], [2.277, 1.386, 9.575], [6.706, 0.15, 6.176], [2.934, 7.616, 5.043], [1.292, 8.655, 6.757], [6.6, 1.005, 18.892], [8.154, 0.487, 6.903], [1.854, 2.555, 5.817], [8.089, 8.789, 10.378], [3.234, 4.626, 9.223], [3.366, 0.227, 18.188], [5.782, 4.282, 10.468], [9.471, 7.399, 6.975], [7.044, 3.252, 10.593], [7.084, 4.106, 5.818], [6.962, 6.877, 11.754], [9.443, 0.181, 12.385], [6.51, 1.892, 9.902], [5.578, 7.928, 13.716], [10.009, 3.853, 5.562], [5.543, 4.683, 7.965], [5.416, 10.304, 11.015], [9.528, 6.773, 11.472], [8.189, 7.188, 10.693], [4.248, 8.883, 16.335], [1.881, 9.734, 11.941], [2.164, 1.002, 7.955], [6.672, 6.725, 13.354], [2.068, 5.464, 8.378], [4.644, 3.226, 14.661], [3.883, 1.632, 9.775], [8.498, 3.712, 10.108], [8.352, 6.4, 7.607], [6.032, 5.204, 6.492], [10.206, 9.215, 8.749], [9.449, 3.327, 22.312], [1.943, 10.187, 21.693], [9.309, 1.135, 20.06], [10.189, 3.414, 18.444], [0.242, 10.459, 18.118], [5.442, 3.72, 19.076], [3.386, 8.588, 22.142], [9.246, 1.547, 13.218], [10.413, 5.34, 20.064], [2.681, 3.323, 15.887], [10.028, 8.671, 23.957], [5.972, 3.706, 21.085], [1.974, 1.592, 23.618], [3.155, 1.551, 21.955], [8.282, 0.154, 18.416], [5.031, 5.637, 21.006], [6.37, 4.252, 15.671], [4.203, 3.369, 22.108], [8.761, 1.408, 22.107], [0.542, 10.481, 20.094], [6.547, 6.214, 16.246], [6.885, 4.744, 22.853], [6.02, 0.05, 20.997], [2.882, 8.27, 20.186], [9.84, 7.021, 22.071], [7.287, 7.734, 23.883], [6.011, 6.608, 22.932], [0.079, 8.544, 19.815], [9.954, 10.162, 21.817], [1.579, 3.543, 21.818], [2.055, 8.639, 23.772], [6.889, 1.992, 21.588], [4.212, 4.938, 16.505], [0.7, 6.914, 23.532], [1.797, 6.803, 21.833], [1.763, 1.679, 20.215], [6.416, 7.655, 19.806], [2.591, 5.147, 19.919], [1.966, 5.018, 23.841], [3.688, 8.777, 18.338], [7.873, 9.11, 17.256], [8.155, 3.54, 14.653], [8.741, 4.949, 18.737], [7.768, 6.724, 18.623], [8.794, 5.231, 22.073], [8.391, 9.585, 12.94], [1.309, 3.516, 19.577], [5.701, 0.64, 14.248], [4.146, 5.092, 18.571], [3.098, 5.164, 22.133], [0.586, 3.376, 23.513], [7.813, 4.008, 17.186], [8.456, 8.53, 22.478], [9.97, 1.411, 23.8], [0.998, 6.676, 16.12], [1.987, 7.272, 17.903], [7.664, 9.294, 20.123], [7.454, 10.324, 22.476], [4.684, 1.698, 18.4], [9.99, 5.202, 23.853], [9.201, 1.206, 16.672], [5.471, 8.379, 21.695], [7.499, 6.895, 21.45], [4.876, 6.966, 18.461], [4.016, 6.754, 23.193], [4.382, 0.012, 22.38], [7.82, 4.39, 20.416], [9.714, 5.929, 17.098], [1.177, 7.008, 19.825], [5.272, 9.328, 19.393], [4.602, 1.542, 20.394], [0.762, 10.261, 23.406], [0.008, 4.196, 10.358], [0.38, 9.949, 12.691], [9.796, 3.439, 16.327], [10.035, 7.952, 15.564], [5.697, 2.171, 16.57], [2.814, 9.732, 15.076], [1.062, 2.11, 16.493], [8.038, 7.05, 14.199], [9.906, 7.775, 13.357], [8.27, 7.338, 16.488], [6.218, 9.779, 12.787], [1.005, 10.194, 15.643], [3.448, 1.228, 15.58], [4.616, 6.945, 15.471], [5.922, 5.416, 13.942], [7.268, 3.018, 12.228], [1.4, 4.736, 16.475], [1.558, 3.485, 14.203], [3.006, 3.204, 18.154], [2.675, 6.448, 11.001], [0.4, 5.892, 14.145]]}, "structure_after_r2SCAN": {"cell_angstrom": [10.5, 10.5, 29.0], "elements": "O O Si Si Si O O O Si O O Si O O Si O Si O Si Si O O O O O Si O Si O O O O Si O Si Si O O Si O O O O Si O O O O O O Si O O Si O O O O O O Si O Si O Si Si O O O Si Si O O O O O O O Hf O O Hf O Hf O Hf Hf O Hf O Hf Hf O O Hf O O O Hf O O O O O O Hf O O Hf O O Hf O O Hf O Hf O Hf O Hf Hf Hf O Hf O Hf O O O Hf O O O O O O O O O Hf O O Hf Lu O Lu O O Zr O O Lu Zr Lu O O Lu O O O O O Lu O", "tags": "111000111001100110111010000111100000001000100111101011110011111010111000221111211121221112211211222122211221112111112111122122111212121122111112111111111111111111111", "positions_angstrom": [[1.797, 8.166, 11.81], [9.453, 0.471, 10.732], [0.862, 4.597, 13.205], [5.177, 0.056, 6.782], [10.236, 8.836, 7.168], [8.065, 0.122, 8.481], [1.686, 4.865, 11.861], [2.035, 0.049, 10.496], [8.656, 3.097, 13.076], [1.141, 4.42, 7.562], [4.697, 5.555, 5.601], [5.107, 1.77, 14.98], [9.918, 4.037, 12.521], [2.021, 5.082, 5.197], [1.091, 3.98, 5.995], [3.118, 10.085, 12.989], [0.483, 0.779, 16.529], [6.965, 6.523, 6.745], [8.985, 9.92, 9.578], [4.854, 5.074, 9.401], [1.153, 6.13, 9.491], [5.476, 10.496, 8.345], [8.076, 6.615, 9.18], [4.266, 1.364, 6.383], [8.49, 2.088, 6.752], [3.159, 6.142, 5.727], [2.283, 10.496, 5.411], [5.298, 0.804, 9.761], [2.728, 7.646, 14.915], [1.254, 2.535, 9.948], [4.571, 6.535, 10.014], [9.384, 10.019, 6.372], [2.674, 8.983, 5.925], [4.204, 9.258, 6.503], [2.622, 1.268, 6.395], [8.585, 3.684, 6.409], [8.774, 4.814, 7.589], [2.877, 6.382, 7.314], [2.308, 1.392, 9.555], [6.706, 0.15, 6.176], [2.934, 7.616, 5.043], [1.292, 8.655, 6.757], [6.801, 1.087, 18.706], [8.154, 0.487, 6.903], [1.854, 2.555, 5.817], [8.1, 8.835, 10.388], [3.234, 4.628, 9.214], [3.522, 0.317, 18.1], [5.786, 4.27, 10.457], [9.471, 7.399, 6.975], [7.055, 3.248, 10.57], [7.084, 4.106, 5.818], [7.028, 6.892, 11.709], [9.555, 0.265, 12.344], [6.529, 1.865, 9.926], [5.769, 7.957, 13.725], [10.009, 3.853, 5.562], [5.543, 4.683, 7.965], [5.38, 10.267, 10.971], [9.604, 6.826, 11.394], [8.243, 7.228, 10.66], [4.46, 9.014, 16.226], [1.96, 9.771, 11.894], [2.164, 1.002, 7.955], [6.843, 6.75, 13.321], [2.068, 5.464, 8.378], [4.707, 3.278, 14.509], [3.904, 1.673, 9.759], [8.502, 3.697, 10.052], [8.352, 6.4, 7.607], [6.032, 5.204, 6.492], [10.206, 9.215, 8.749], [9.686, 3.428, 22.129], [2.18, 10.288, 21.51], [9.516, 1.233, 19.885], [10.423, 3.517, 18.272], [0.375, 10.52, 17.951], [5.683, 3.785, 18.922], [3.622, 8.688, 21.959], [9.369, 1.643, 13.142], [10.633, 5.44, 19.902], [2.864, 3.381, 15.766], [10.264, 8.772, 23.774], [6.224, 3.791, 20.916], [2.21, 1.693, 23.435], [3.391, 1.652, 21.772], [8.491, 0.254, 18.214], [5.259, 5.734, 20.783], [6.545, 4.315, 15.602], [4.44, 3.47, 21.925], [8.997, 1.509, 21.925], [0.765, 10.594, 19.913], [6.798, 6.272, 16.149], [7.121, 4.844, 22.67], [6.252, 0.146, 20.816], [3.128, 8.331, 20.031], [10.077, 7.122, 21.888], [7.523, 7.835, 23.7], [6.248, 6.708, 22.749], [0.328, 8.65, 19.683], [10.191, 10.263, 21.634], [1.815, 3.644, 21.636], [2.291, 8.74, 23.589], [7.122, 2.083, 21.406], [4.494, 4.978, 16.405], [0.937, 7.014, 23.349], [2.034, 6.904, 21.65], [1.967, 1.788, 20.044], [6.663, 7.764, 19.606], [2.809, 5.252, 19.742], [2.203, 5.119, 23.658], [3.892, 8.89, 18.205], [8.046, 9.206, 17.08], [8.318, 3.623, 14.568], [8.963, 5.018, 18.555], [8.035, 6.824, 18.462], [9.03, 5.332, 21.89], [8.541, 9.649, 12.908], [1.537, 3.618, 19.389], [5.832, 0.693, 14.086], [4.403, 5.176, 18.459], [3.334, 5.265, 21.95], [0.822, 3.476, 23.33], [8.022, 4.043, 17.072], [8.693, 8.631, 22.295], [10.206, 1.511, 23.617], [1.211, 6.769, 15.98], [2.176, 7.414, 17.746], [7.898, 9.39, 19.933], [7.69, 10.425, 22.293], [4.884, 1.777, 18.23], [10.227, 5.302, 23.67], [9.42, 1.307, 16.464], [5.707, 8.48, 21.512], [7.725, 7.001, 21.266], [5.099, 7.064, 18.228], [4.252, 6.855, 23.01], [4.618, 0.112, 22.197], [8.05, 4.49, 20.248], [9.916, 5.962, 16.884], [1.396, 7.102, 19.662], [5.495, 9.426, 19.222], [4.82, 1.634, 20.219], [0.998, 10.361, 23.223], [0.021, 4.196, 10.278], [0.51, 10.095, 12.661], [10.033, 3.532, 16.14], [10.256, 8.051, 15.427], [5.879, 2.248, 16.38], [3.024, 9.786, 14.947], [1.3, 2.176, 16.441], [8.245, 7.092, 14.087], [10.115, 7.863, 13.219], [8.49, 7.428, 16.327], [6.358, 9.769, 12.672], [1.221, 10.275, 15.5], [3.625, 1.264, 15.488], [4.838, 7.04, 15.51], [6.12, 5.422, 13.876], [7.322, 3.045, 12.199], [1.702, 4.862, 16.381], [1.477, 3.494, 14.2], [3.251, 3.284, 18.013], [2.695, 6.497, 10.978], [0.563, 5.959, 14.028]]}, "run_times": ["melt and quench of 2 cells with the learned potential PET-MAD, 64 runs (165 atoms): 2,137 to 4,841 s each on 4 vCPUs (AMD EPYC, Intel Xeon).", "r²SCAN relaxation, 127 runs (165 atoms): 140 to 736 s each on 16 vCPUs (AMD EPYC, Intel Xeon).", "HSE06 single point, 4 runs (165 atoms): 404 to 910 s each on 16 vCPUs (AMD EPYC, Intel Xeon)."]}